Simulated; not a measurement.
{"formula": "ZrN", "space_group": "Fm-3m", "property": "dilute substitutional solute", "of": {"solute": "Ni"}, "method": {"name": "r²SCAN supercell, relaxed in a fixed cell and corrected for its strain", "program": "dft", "known_error": "In pure non-magnetic metals, plain r²SCAN missed 22 measured heats of solution by 0.13 eV on average and up to 0.5, 32 changes of volume by 0.6 Å³ and up to 3.8, with transition metals' the worst, and 18 bindings with a vacancy by 0.07 eV and up to 0.2, and all three heats at saturation were 0.3 to 0.7 eV too high; no compound was checked."}, "notes": ["One atom of Ni took the place of one of N or Zr in a supercell of 54 atoms that repeats every 9.7 Å, and the atoms were relaxed in the fixed cell. Each of two unlike sites was calculated.", "No site between the atoms was calculated. Each relaxation kept its starting symmetry, so a lower form with less would have been missed. Zero-point motion and the entropy of vibrations are left out.", "The remaining notes are on the crystal's structure and ground state.", "A real form can lie above another if it is made at high pressure or temperature. DFT can also misrank two forms, as r²SCAN puts rutile above anatase, and hcp Co above bcc."], "caution": "Some of these results are doubtful; see the notes after them.", "structure": {"cell": {"a": 4.586}, "sites": [["Zr", "4a", 0, 0, 0], ["N", "4b", 0.5, 0.5, 0.5]], "relaxed_in": "r²SCAN", "starting_structure": "a measured one from the Crystallography Open Database"}, "values": {"replaces": "N", "heat_of_solution_from_its_element_eV": 1.35, "chemical_potential_of_the_replaced_atom_for_that_heat_from_its_element_eV": -3.43, "replaces_at_saturation": "Zr", "heat_of_solution_at_saturation_eV": 1.63, "change_of_volume_Å3_per_solute_atom": 10.1}, "ground_state": {"method": "r²SCAN", "program": "dft", "energy_above_hull_meV_per_atom": 16, "magnetic_order": "none"}, "notes_on_the_results": {"notes": ["Its heat of solution on N is 1.35 eV, counted from ferromagnetic fcc Ni (space group Fm-3m). That is for the growth of the host that favours the solute most, with a chemical potential, counted from the element at 0 K, of −3.43 eV for N, in equilibrium with solid Zr₈N₇ from OQMD. It would be 1.58 eV on Zr, in the growth that favours each. At saturation the heat on Zr is 1.63 eV, with chemical potentials, counted from the elements at 0 K, of −0.05 eV for Ni and −2.72 eV for Zr, in equilibrium with solid Zr₇N₈ from OQMD and solid NiZr₂N₂ from our own calculations. The higher that is, the less dissolves.", "Relaxing moves the nearest atoms: 6 Zr by 0.09 Å outwards on average. By the cell's stress and the host's bulk modulus, each atom of Ni would swell the crystal by 10.1 Å³, or 84% of a mean atom's volume. For the fixed cell's strain, 0.08 eV has been taken off its energy there. For so large a misfit, larger cells changed the heats by up to 0.2 eV in our tests. The Ni has next to no moment.", "The remaining notes are on the crystal's structure and ground state.", "The crystal lies 16 meV per atom above another structure of this formula, one from our own calculations in space group P6_3/mmc."]}, "run_times": {"this_property": ["Choice of a supercell: 4 s on 16 vCPUs (AMD EPYC).", "r²SCAN single point, 3 runs (2 atoms, 18×18×18 k-mesh): 5 s each on 4 vCPUs (AMD EPYC), summing to 15 s.", "r²SCAN single point, 4 runs (54 atoms): from 11 s (3×3×3 k-mesh, spin-polarised) to 93 s (6×6×6 k-mesh, spin-polarised) on 16 vCPUs (AMD EPYC), summing to 2.3 min.", "r²SCAN relaxation in a fixed cell, 5 runs (54 atoms, 3×3×3 k-mesh): from 11 s (4 steps) to 27 s (spin-polarised, 5 steps) on 16 vCPUs, summing to 75 s.", "Together these used 59 vCPU-minutes.", "Its runs, timed or not, include those on the perfect crystal, but not any shared ones behind its elements' energies and its competing phases."]}}